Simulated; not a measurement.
{"formula": "AlBr3", "space_group": "P2_1/c", "property": "band gap", "method": {"name": "HSE06, without phonons or spin–orbit coupling, but for the values that name the coupling", "program": "dft", "known_error": "In our tests on crystals of molecules or rare-gas atoms, HSE06's gap was 2 to 4.6 eV narrower than our G₀W₀'s and 3.8 narrower than one measured band gap, though 0.3 above one edge of absorption."}, "notes": ["The remaining notes are on the crystal's structure and ground state.", "A real form can lie above another if it is made at high pressure or temperature. DFT can also misrank two forms, as r²SCAN puts rutile above anatase, and hcp Co above bcc.", "Another structure of this formula may hold other molecules, as an isomer does, and then isn't a form of the same compound."], "structure": {"cell": {"a": 7.436, "b": 6.894, "c": 10.069, "beta": 96.84}, "sites": [["Al", "4e", 0.2012, 0.0952, 0.0494], ["Br", "4e", 0.0784, 0.5713, 0.3475], ["Br", "4e", 0.251, 0.0923, 0.5058], ["Br", "4e", 0.4116, 0.5874, 0.6693]], "relaxed_in": "r²SCAN+rVV10", "starting_structure": "a measured one from the Crystallography Open Database"}, "values": {"band_gap_eV": 5.21, "gap_type": "direct", "valence_top_at": "Γ", "conduction_bottom_at": "Γ", "least_direct_gap_eV": 5.21, "band_gap_with_spin_orbit_eV": 5.15}, "ground_state": {"method": "r²SCAN+rVV10", "program": "dft", "energy_above_hull_meV_per_atom": 26, "band_gap_eV": 4.58, "magnetic_order": "none"}, "notes_on_the_results": {"notes": ["The gap with spin–orbit coupling is HSE06's, less the 0.06 eV that the coupling takes from the gap in r²SCAN on this structure.", "The remaining notes are on the crystal's structure and ground state.", "Its volume ends 6% smaller than in the measured structure from which it began. The calculation leaves out thermal and zero-point expansion.", "The crystal lies 26 meV per atom above another structure of this formula, one built by analogy with a form of InBr₃, in space group C2/m."]}, "run_times": {"this_property": ["HSE06 single point with band energies (16 atoms, 12 k-points, bands at 6 k-points): 22 s on 16 vCPUs (Intel Xeon).", "r²SCAN single point, 2 runs (16 atoms): 7 s (18 k-points) and 12 s (72 k-points) on 4 vCPUs.", "r²SCAN single point with band energies, 2 runs (16 atoms, 18 k-points): 6 s (bands at 5 k-points) and 21 s (bands at 69 k-points) on 4 vCPUs (AMD EPYC 9R45).", "r²SCAN+SOC single point with band energies (16 atoms, 18 k-points, with a search for the band edges over many further k-points): 18 s on 16 vCPUs (Intel Xeon).", "Together these used 14 vCPU-minutes.", "Of these, the runs added for a study of the band edges with spin–orbit coupling (methods run: r²SCAN, r²SCAN+SOC) used 7.9 vCPU-minutes.", "A calculation may also rest on runs that weren't added for it."]}}